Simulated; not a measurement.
{"formula": "AlN", "space_group": "P6_3mc", "property": "core-level shift in X-ray photoemission", "of": {"line": "Al 2p", "reference": "aluminium, in space group 225"}, "method": {"name": "r²SCAN without spin–orbit coupling, with a core electron taken out of one atom in a supercell of 72 atoms, and the valence electrons relaxed (ΔSCF). Our own script subtracts the reference crystal's result", "program": "VASP 6.6.1, with our DFT code and pydefect 0.10.1 for a charged supercell's images", "known_error": "In our tests on 31 lines of mostly covalent crystals with a gap and no oxygen or halogen, it missed the measured shifts by 0.3 eV on average, usually too high, and by about 0.9 in diamond, AlN and ZnS, while in ionic oxides most shifts were about 1 eV too high."}, "notes": ["The hole leaves the supercell charged. The screening part includes a correction of +0.54 eV for its periodic images, with the electrons' permittivity of 4.1 to 4.3 that our DFT code gives in r²SCAN.", "Counted from the valence band's top, as the known error's measurements of such crystals are too, a shift tells as much of that top as of the atom's charge. Counted from the Fermi level, as most spectra are, the line would lie higher by up to that top's real distance from the conduction band. The top is r²SCAN's, whose error differs between kinds of state, so a small shift between two crystals with unlike tops may be the functional's.", "A positive shift is a higher binding energy than the reference's. The initial-state part is from the level's depth in the ground state, and the screening part is positive where the hole is screened less well than in the reference. Satellites, vibrations and surfaces are left out.", "The level's depth is from the crystal's own cell, and the screening part from two runs of the supercell with the same settings, with the hole and without. There the hole's atom is a species of its own, and the others may have softer PAW files.", "The reference was calculated at its measured structure.", "The remaining notes are on the crystal's structure and ground state.", "The gap in r²SCAN is typically 20 to 30% too narrow, by our tests."], "caution": "The crystal's structure or ground state is in some doubt; see the notes after the results.", "structure": {"cell": {"a": 3.107, "c": 4.979}, "sites": [["Al", "2b", "1/3", "2/3", 0], ["N", "2b", "1/3", "2/3", 0.3816]], "relaxed_in": "r²SCAN", "starting_structure": "a measured one from the Crystallography Open Database"}, "values": {"binding_energy_from_the_valence_band_top_eV": 71.38, "binding_energy_shift_eV": -1.32, "initial_state_part_eV": -3.21, "screening_part_eV": 1.89, "counted_from": "the valence band's top", "reference_counted_from": "the Fermi level"}, "ground_state": {"method": "r²SCAN", "program": "our DFT code", "energy_above_hull_meV_per_atom": 0, "magnetic_order": "none"}, "notes_on_the_results": {"notes": ["The remaining notes are on the crystal's structure and ground state.", "Only estimates put some other structures of this formula higher, so one may still be lower. They rest partly on a stored DFT result in our DFT code's r²SCAN, and partly on structures that a learned potential relaxed, and DFT didn't."]}, "run_times": {"this_property": ["Our DFT code, r²SCAN DFPT permittivity and Born charges with their ground state (4 atoms, 320 k-points, 320-point k-mesh for the density and further k-points of its own for the field's response): 5 s on 4 vCPUs (AMD EPYC).", "pydefect, image-charge correction: 2 s on 4 vCPUs (AMD EPYC).", "Its runs, timed or not, include those on its reference."]}}